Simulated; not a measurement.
{"formula": "Sn2VF8", "space_group": "C2/m", "property": "Bader charges", "method": {"name": "r²SCAN+U+rVV10 (U = 1 eV on V), with Bader's analysis of the density", "program": "our DFT code", "known_error": "In our tests on over 100 crystals, our DFT code's and VASP's mean charges of an element differed by 0.01 e in the median, and by about 0.3 e at most, in perchlorates, where our DFT code's match a calculation with all the electrons."}, "notes": ["Sites are numbered by element in the order of the structure's list, and are given only where an element's atoms differ by 0.05 e or more.", "A Bader charge is not an oxidation state: in a salt it's usually smaller, and in an alloy it also counts how the atoms share the space.", "Our own script averages the atoms' charges, and gives any maximum of the density on a bond between two like atoms of a non-metal or metalloid to those atoms.", "The values leave out spin–orbit coupling.", "The remaining notes are on the crystal's structure and ground state.", "In our tests on five chlorides and bromides, the gap in r²SCAN with a U was up to 1.5 eV too narrow. We have tested no fluoride, whose gap may be several eV too narrow.", "r²SCAN+U+rVV10 can choose the wrong magnetic order, or give one to a crystal that really has none.", "A U can give moments to a compound with one d electron that really has none, as it does the metal SrVO₃, and VO₂, whose ions really pair."], "caution": "The crystal's structure or ground state is in some doubt; see the notes after the results.", "values": {"mean_charges_e": {"Sn": 1.68, "V": 2.44, "F": -0.73}, "charges_of_unlike_sites_e": {"F1": -0.64, "F2": -0.79, "F3": -0.73}, "mean_basin_volumes_Å3": {"Sn": 21.1, "V": 6.5, "F": 14.4}}, "structure": {"cell": {"a": 10.962, "b": 7.099, "c": 4.525, "beta": 110.1}, "sites": [["Sn", "4i", 0.3556, 0, 0.6488], ["V", "2a", 0, 0, 0], ["F", "4i", 0.1384, 0, 0.8814], ["F", "4i", 0.432, 0, 0.1844], ["F", "8j", 0.0824, 0.1904, 0.2946]], "relaxed_in": "r²SCAN+U+rVV10 (U = 1 eV on V)", "starting_structure": "a calculated one from the Alexandria database"}, "ground_state": {"method": "r²SCAN+U+rVV10", "program": "our DFT code", "energy_above_hull_meV_per_atom": 101, "magnetic_order": "ferromagnetic", "kind_of_order_is_decided_in_this_method": false}, "notes_on_the_results": {"notes": ["The remaining notes are on the crystal's structure and ground state.", "The crystal's relaxation moved far from the starting structure.", "The magnetic order is undecided, since the lowest states are too close to rank with confidence.", "The gap depends on the order: in r²SCAN+U+rVV10 and on the same k-points, another state, with opposed spins and no net moment, has a gap that is 0.09 eV wider."]}, "run_times": {"this_property": ["Our DFT code, r²SCAN+U+rVV10 single point with Bader charges (11 atoms, 252 k-points, spin-polarised): 24 s on 16 vCPUs (AMD EPYC)."]}}